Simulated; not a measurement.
{"formula": "SrCu2SnSe4", "space_group": "I222", "property": "piezoelectric response", "method": {"name": "r²SCAN+rVV10, from the Berry phases and stresses of strained cells, the Born charges and the vibrations at Γ, at 0 K, with the response to a field in r²SCAN", "program": "dft", "known_error": "In our tests of r²SCAN on three crystals like wurtzite, d₃₃ was 2 to 20% from the measured one, and a soft crystal's coefficients, or those whose electrons' and atoms' parts largely cancel, can be much further off."}, "notes": ["The values leave out spin–orbit coupling.", "The remaining notes are on the crystal's structure and ground state.", "r²SCAN+rVV10 puts Cu's and Ag's filled d levels too high, so such a compound's gap is typically 0.6 to 1.1 eV too narrow, and can close."], "values": {"largest_longitudinal_e_C_per_m2": null, "largest_longitudinal_d_pC_per_N": null, "largest_shear_d_pC_per_N": null, "size_of_hydrostatic_d_pC_per_N": null, "largest_longitudinal_g_mV_m_per_N": null, "largest_thickness_coupling_k2_percent": null, "largest_shear_thickness_coupling_k2_percent": null, "largest_clamped_film_e31f_C_per_m2": null, "largest_harvesting_figure_GPa": null, "e_C_per_m2": null, "d_pC_per_N": null}, "structure": {"cell": {"a": 6.676, "b": 7.418, "c": 8.048}, "sites": [["Sr", "2a", 0, 0, 0], ["Cu", "4j", 0, 0.5, 0.1625], ["Sn", "2c", 0, 0, 0.5], ["Se", "8k", 0.2273, 0.1907, 0.3167]], "relaxed_in": "r²SCAN+rVV10", "starting_structure": "a calculated one from the Alexandria database"}, "ground_state": {"method": "r²SCAN+rVV10", "program": "dft", "energy_above_hull_meV_per_atom": 80, "magnetic_order": "none"}, "notes_on_the_results": {"notes": ["No reliable coefficients were found. A vibration at Γ is imaginary, at 35i cm⁻¹, so in r²SCAN+rVV10 the crystal would distort, unless zero-point motion or heat holds it. The response to a strain is given only at a minimum. That vibration's kinetic energy is 93% Cu. Moving the atoms along the vibration at 35i cm⁻¹ would lower the space group to C2."]}, "run_times": {"this_property": ["r²SCAN+rVV10 finite-difference Γ-point phonons with their ground state, 2 runs (8 atoms): 6.3 min (192 k-points) and 7.8 min (9×9×9 k-mesh) on 16 vCPUs (Intel Xeon).", "r²SCAN DFPT permittivity and Born charges with their ground state (8 atoms, 192 k-points, further k-points of its own for the field's response): 73 s on 16 vCPUs (Intel Xeon).", "Together these used 4.1 vCPU-hours."]}}